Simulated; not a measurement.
{"formula": "La6SbSe2S3", "space_group": "C2/m", "property": "orbital make-up of the electronic states", "method": {"name": "r²SCAN+rVV10, with Löwdin's projections of the states", "program": "our DFT code", "known_error": "In our tests on 61 crystals, our DFT code and VASP agreed within 0.05 eV on a centre and 1 point on a share nine times in ten, but another choice of orbitals often changes a share by 10 to 60% of itself, and typically moves a centre by 0.1 eV, or by 0.3 for an early metal's d and 0.7 for a metal's p."}, "notes": ["Our DFT code projects the states on free atoms' orbitals, made orthogonal by Löwdin's method, and our own script averages over energy, so counts and shares are approximate.", "A shell's centre is the mean energy of the middle 80% of its filled states, over all its element's atoms, and its marks are the means around their 10% and 90% points. Its count includes its share of the bonds, so a formally empty shell has one too.", "Energies are from the Fermi level, and states are counted down to −12 eV, or −17 for La 5d, Sb 5s, Sb 5p, Se 4p and S 3p. A shell may have gaps between its marks, so its centre is a mean and needn't be a level. Weight in a distant band can pull a mark far out, and the centre too.", "Densities of states are of both spins, and are converged to about 5%, except beside narrow peaks and in dips. Those at the Fermi level are averaged over about 0.1 eV, so beside a steep edge they take in its tail.", "The rest of the states lies in shells that aren't named, such as most elements' outer s, or in no orbital, as between the atoms. Most metals' empty p shells aren't projected on, so their neighbours' counts and shares take in part of that weight.", "The d shell of La is wide enough to take in part of the neighbours' states, so its weight in the filled states and at the Fermi level can be too high.", "The f shell of La is empty in the free atom, so its count is mixed in from other states, and its weight in the filled states and at the Fermi level depends much on the projection.", "These states are calculated without spin–orbit coupling, which would split Sb 5p and Se 4p."], "values": {"filled_shells": {"La 5d": {"electrons_per_atom": 2.1, "centre_eV": null, "lower_mark_eV": null, "upper_mark_eV": -0.3}, "La 4f": {"electrons_per_atom": 0.2, "centre_eV": -2.3, "lower_mark_eV": -4.8, "upper_mark_eV": -0.2}, "Sb 5s": {"electrons_per_atom": 1.4, "centre_eV": -9.24, "lower_mark_eV": -9.3, "upper_mark_eV": -8.7}, "Sb 5p": {"electrons_per_atom": 3.6, "centre_eV": -2.37, "lower_mark_eV": -3.3, "upper_mark_eV": -1.7}, "Se 4p": {"electrons_per_atom": 4.5, "centre_eV": -4.18, "lower_mark_eV": -5.1, "upper_mark_eV": -3.7}, "S 3p": {"electrons_per_atom": 4.5, "centre_eV": -4.69, "lower_mark_eV": -5.3, "upper_mark_eV": -3.9}}, "states_at_the_fermi_level_per_eV_per_atom": 0.46, "mean_states_per_eV_per_atom_in_ranges_from_the_fermi_level": {"−1.5 to 0 eV": 0.28, "−0.3 to 0 eV": 0.4, "0 to 0.3 eV": 0.5, "0 to 1.5 eV": 1.01}, "shares_at_the_fermi_level_percent": {"La 5d": 71, "La 4f": 16, "Sb 5p": 3, "S 3p": 2, "Se 4p": 2, "the rest": 6}, "states_at_the_fermi_level_per_eV_per_atom_of_its_element": {"La 5d": 0.65, "La 4f": 0.15, "Sb 5s": 0.002, "Sb 5p": 0.14, "Se 4p": 0.058, "S 3p": 0.043}}, "structure": {"cell": {"a": 18.7, "b": 4.275, "c": 8.576, "beta": 103.83}, "sites": [["La", "4i", 0.1622, 0, 0.5921], ["La", "4i", 0.1733, 0, 0.0741], ["La", "4i", 0.4972, 0, 0.2672], ["Sb", "2a", 0, 0, 0], ["Se", "4i", 0.3312, 0, 0.6645], ["S", "2c", 0, 0, 0.5], ["S", "4i", 0.3349, 0, 0.1699]], "relaxed_in": "r²SCAN+rVV10", "starting_structure": "a calculated one from the Alexandria database"}, "ground_state": {"method": "r²SCAN+rVV10", "program": "our DFT code", "energy_above_hull_meV_per_atom": 22, "magnetic_order": "none"}, "notes_on_the_results": {"notes": ["Part of La 5d lies far down, among the s bands, which pull its lower mark down to −9.0 eV, and can pull its centre too, which comes out at −3.20 eV, so neither is given as a value.", "Within 1.5 eV of the Fermi level the density of states, per eV and atom and averaged over about 0.1 eV, is highest (3.73) at the upper end of that range. Within 1.5 eV of the Fermi level it is lowest (0.085) at −1.45 eV."]}, "run_times": {"this_property": ["Our DFT code, r²SCAN+rVV10 single point with density of states (12 atoms, 405 k-points, 2,048-point k-mesh for the density of states): 2.2 min on 16 vCPUs (AMD EPYC)."]}}